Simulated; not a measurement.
{"formula": "Sr3SiO5", "space_group": "P4/ncc", "property": "effective masses", "method": {"name": "r²SCAN without spin–orbit coupling or phonons, as the bare bands' conductivity masses, averaged over each edge's carriers at 300 K", "program": "The DFT code and BoltzTraP2 26.3.1", "known_error": "In our tests against HSE06 with spin–orbit coupling, r²SCAN's mean masses were 8% off for the electrons of 12 semiconductors and 13% off for the holes of nine, which were mostly too light."}, "notes": ["A carrier's mass is the harmonic mean over directions.", "The distance to the next band is the least at one k-point, among the states within 0.1 eV of the edge.", "The remaining notes are on the crystal's structure and ground state.", "The gap in r²SCAN is typically 20 to 30% too narrow, by our tests."], "caution": "The crystal's structure or ground state is in some doubt; see the notes after the results.", "structure": {"origin_choice": 2, "cell": {"a": 6.956, "c": 10.788}, "sites": [["Sr", "4c", 0.25, 0.25, 0.0088], ["Sr", "8f", 0.0614, 0.9386, 0.25], ["Si", "4b", 0.75, 0.25, 0], ["O", "4c", 0.25, 0.25, 0.2798], ["O", "16g", 0.0911, 0.6521, 0.4079]], "relaxed_in": "r²SCAN", "starting_structure": "a measured one from the Crystallography Open Database"}, "values": {"electron_mass_mₑ": 0.43, "electron_masses_by_direction_mₑ": {"in the ab plane": 0.43, "along c": 0.42}, "electron_density_of_states_mass_mₑ": 0.42, "effective_density_of_conduction_states_at_300_K_per_cm3": 6.9e+18, "conduction_bottom_at": "Γ", "distance_to_the_next_conduction_band_eV": 0.29, "hole_mass_mₑ": 2.2, "hole_masses_by_direction_mₑ": {"in the ab plane": 1.6, "along c": 10}, "hole_density_of_states_mass_mₑ": 8.9, "effective_density_of_valence_states_at_300_K_per_cm3": 6.7e+20, "valence_top_at": "M", "distance_to_the_next_valence_band_eV": 0.0}, "ground_state": {"method": "r²SCAN", "program": "dft", "energy_above_hull_meV_per_atom": 6, "magnetic_order": "none"}, "notes_on_the_results": {"notes": ["Two bands meet at the valence top.", "The remaining notes are on the crystal's structure and ground state.", "Learned potentials relaxed some other structures of this formula and put them higher, and DFT didn't calculate them, so one may still be lower."]}, "run_times": {"this_property": ["r²SCAN single point with band energies, 6 runs (36 atoms, 36 k-points): from 9 s (bands at 18 k-points) to 86 s (bands at 204 k-points) on 16 vCPUs, summing to 5.5 min.", "r²SCAN single point with band energies (36 atoms, 36 k-points, bands at 1 k-point): 29 s on 4 vCPUs (Intel Xeon).", "BoltzTraP2, band interpolation and Boltzmann transport (36 atoms, 10 bands, 543 irreducible k-points): 10 s on 4 vCPUs (Intel Xeon).", "Together these used 91 vCPU-minutes."]}}